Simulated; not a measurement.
{"formula": "YbMnSi2O7", "space_group": "C2", "property": "orbital make-up of the electronic states", "method": {"name": "r²SCAN+U (U = 1.7 eV on Mn), with Löwdin's projections of the states", "program": "our DFT code", "known_error": "In our tests on eleven compounds of Cr to Ni, VASP's U, which acts on other orbitals than our DFT code's, gave the d states 1 to 9 points more of the valence edge, in one made the lowest empty state another band's, and moved the d states' centre up by up to 0.4 eV and the anion's p down by up to 0.6 in the five where those were compared, while another choice of orbitals often changes a share by 10 to 60% of itself."}, "notes": ["Our DFT code projects the states on free atoms' orbitals, made orthogonal by Löwdin's method, and our own script averages over energy, so counts and shares are approximate.", "A shell's centre is the mean energy of the middle 80% of its filled states, over all its element's atoms, and its marks are the means around their 10% and 90% points. Its count includes its share of the bonds, so a formally empty shell has one too.", "What a shell has below the lowest energy that is counted, as in the 2s bands of N, O and F, is left out, so its count can be short.", "Energies are from the Fermi level, and states are counted down to −12 eV. A shell may have gaps between its marks, so its centre is a mean and needn't be a level. Weight in a distant band can pull a mark far out, and the centre too.", "The U lowers the filled states of the shell that it acts on and raises the empty ones, so these figures depend on its size.", "Densities of states are of both spins, and are converged to about 5%, except beside narrow peaks and in dips. Those at the Fermi level are averaged over about 0.1 eV, so beside a steep edge they take in its tail.", "The rest of the states lies in shells that aren't named, such as most elements' outer s, or in no orbital, as between the atoms. Most metals' empty p shells aren't projected on, so their neighbours' counts and shares take in part of that weight.", "The d shell of Yb is wide enough to take in part of the neighbours' states, so its weight in the filled states and at the Fermi level can be too high.", "These states are calculated without spin–orbit coupling, which would split Yb 4f.", "The remaining notes are on the crystal's structure and ground state.", "r²SCAN binds trivalent Yb too weakly, by about 0.6 eV for each Yb atom beyond its usual error, and divalent YbCl₂ by 0.4, in our tests against measurement. It also puts Yb's filled 4f levels too high, which narrows the gap of a compound of divalent Yb or closes it.", "The ground state's two gaps alone don't show whether spin–orbit coupling has inverted the bands.", "r²SCAN+U can choose the wrong magnetic order, or give one to a crystal that really has none."], "caution": "Some of these results are doubtful; see the notes after them.", "structure": {"cell": {"a": 6.481, "b": 8.532, "c": 4.613, "beta": 99.16}, "sites": [["Yb", "2a", 0, 0, 0], ["Mn", "2a", 0, 0.6184, 0], ["Si", "4c", 0.2253, 0.2911, 0.4155], ["O", "2b", 0, 0.2344, 0.5], ["O", "4c", 0.1172, 0.8016, 0.2757], ["O", "4c", 0.2121, 0.4522, 0.2295], ["O", "4c", 0.2281, 0.6397, 0.7882]], "relaxed_in": "r²SCAN+U (U = 1.7 eV on Mn)", "starting_structure": "a calculated one from the Alexandria database"}, "values": {"filled_shells": {"Yb 5d": {"electrons_per_atom": 1.1, "centre_eV": -4.2, "lower_mark_eV": -6.6, "upper_mark_eV": -2.0}, "Yb 4f": {"electrons_per_atom": 13.0, "centre_eV": -2.14, "lower_mark_eV": -3.3, "upper_mark_eV": -1.1}, "Mn 3d": {"electrons_per_atom": 4.9, "centre_eV": -3.88, "lower_mark_eV": -6.1, "upper_mark_eV": -1.2}, "Si 3p": {"electrons_per_atom": 0.9, "centre_eV": -5.34, "lower_mark_eV": -7.3, "upper_mark_eV": -3.0}, "O 2p": {"electrons_per_atom": 5.1, "centre_eV": -3.7, "lower_mark_eV": -6.7, "upper_mark_eV": -1.5}}, "states_at_the_fermi_level_per_eV_per_atom": 0.13, "mean_states_per_eV_per_atom_in_ranges_from_the_fermi_level": {"−1.5 to 0 eV": 0.42, "−0.3 to 0 eV": 0.094, "0 to 0.3 eV": 0.3, "0 to 1.5 eV": 0.12}, "shares_at_the_fermi_level_percent": {"Yb 4f": 83, "O 2p": 11, "Mn 3d": 4, "the rest": 1}, "states_at_the_fermi_level_per_eV_per_atom_of_its_element": {"Yb 5d": 0.002, "Yb 4f": 1.22, "Mn 3d": 0.06, "Si 3p": 0.001, "O 2p": 0.023}}, "ground_state": {"method": "r²SCAN+U", "program": "our DFT code", "energy_above_hull_meV_per_atom": 52, "magnetic_order": "ferromagnetic", "kind_of_order_is_decided_in_this_method": false}, "notes_on_the_results": {"notes": ["Averaged over about 0.1 eV, the curve that gives the ranges' means has 0.236 at its own Fermi level, so the figures at the Fermi level depend much on how the states are smeared and sampled.", "Within 1.5 eV of the Fermi level the density of states, per eV and atom and averaged over about 0.1 eV, is highest (1.02) at −1.25 eV. Unaveraged, it is under 0.002, as in a gap or a very light band, from about +0.18 to +1.07 eV.", "The remaining notes are on the crystal's structure and ground state.", "The magnetic order is undecided, since the lowest states are too close to rank with confidence.", "The electrons with a U may settle in several states, and this is the lowest that a search found in this cell.", "The ground state's Fermi level lies about 0.2 eV below a gap of about 1.0 eV, with 1 hole between them for every 11 atoms.", "The crystal comes out as a metal with its U, which suits insulators: a U favours moments, and an order of charges or orbitals that would open a gap can be missed."]}, "run_times": {"this_property": ["Our DFT code, r²SCAN+U single point with density of states (11 atoms, 392 k-points, 2,535-point k-mesh for the density of states, spin-polarised): 5.4 min on 16 vCPUs (Intel Xeon)."]}}